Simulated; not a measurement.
{"formula": "BaPtAgIn", "space_group": "R3m", "property": "optical response and colour of a metal", "method": {"name": "r²SCAN", "program": "dft", "known_error": "In our tests on 21 metals, its reflectance near 633 nm missed the measured one by 4 percentage points in the median, but by 19 to 28 in copper, TiN and AuAl₂, and in an earlier test by 38 in VN."}, "notes": ["The spectrum is that of independent particles, without local fields or spin–orbit coupling. The free electrons' damping isn't calculated, but taken as 0.1 eV. The transitions between bands are smeared by 0.1 eV, and their lifetimes, which would smooth peaks and dips, are left out.", "A reflectance is a flat surface's at normal incidence, and the colour is that of its mirror reflection in daylight. They and ε are means over polarisations. The film is free-standing and has that mean ε, and the sunlight is AM1.5G. The sphere is far smaller than the wavelength, and a value for a range is a mean over photon energy.", "r²SCAN puts the filled d bands of Ag too high, so any transitions from them begin too low, in a true metal by some tenths of an eV.", "The lowest plasmon is taken as the first energy at which ε₁ rises through zero with an ε₂ under 2, or under 5 if that zero is sharp. The strongest peak of energy loss can lie far higher. Over 8 eV ε₁ often grazes zero, so the plasmon can be many eV wide, and another zero could have counted. Its energy hasn't been tested against measurement."], "values": {"unscreened_plasma_energy_of_free_electrons_eV": 4.75, "least_unscreened_plasma_energy_over_polarisations_eV": 2.52, "polarisation_of_plasmon_and_onset": "across c", "lowest_plasmon_eV": 8.1, "interband_onset_eV": null, "reflectance_percent": {"450 nm": 40, "550 nm": 51, "633 nm": 57, "650 nm": 59}, "permittivity_at_633_nm": {"ε1": -5.7, "ε2": 7.0}, "interband_ε2": {"0.5 eV": 64, "0.75 eV": 38, "1 eV": 20, "1.25 eV": 14, "1.5 eV": 10, "2 eV": 6.6, "3 eV": 5.6, "5 eV": 4.0}, "plasmonic_quality_−ε1/ε2_at_633_nm": 0.81, "colour_CIELAB": {"L*": 76, "a*": 4, "b*": 13, "C*": 13}, "sunlight_absorbed_by_an_opaque_piece_percent": 40, "daylight_through_a_10_nm_film_percent": 55, "width_of_hyperbolic_range_eV": 0.0, "absorption_of_a_small_sphere_in_water_um2_per_um3": {"400 to 700 nm": 31, "700 to 1350 nm": 6.9}, "mean_interband_ε2_from_800_to_2500_nm": 25}, "structure": {"cell": {"a": 4.735, "c": 16.747}, "sites": [["Ba", "3a", 0, 0, 0], ["Pt", "3a", 0, 0, 0.1956], ["Ag", "3a", 0, 0, 0.8029], ["In", "3a", 0, 0, 0.5154]], "relaxed_in": "r²SCAN", "starting_structure": "a calculated one from the Alexandria database"}, "ground_state": {"method": "r²SCAN", "program": "dft", "energy_above_hull_meV_per_atom": 55, "magnetic_order": "none"}, "notes_on_the_results": {"notes": ["The free electrons' plasma energy is 4.75 eV (5.5 across c and 2.5 along c). The plasmon is given for light polarised across c, where the crystal conducts best. That polarisation's ε₁ first rises through zero at 3.62 eV, but with an ε₂ of 4.8 that is too damped to count as a plasmon. With such a loss a zero counts only if its width is under a fifth of its energy, and this one's width is 1.40 eV. The lowest zero that is sharp, or has little loss, is the plasmon at 8.10 eV.", "Up to 8 eV, the mean ε₂ of the transitions between bands has local peaks of 6.7 at 2.7 eV, 7.6 at 4.2 eV and 4.1 at 6.8 eV. For light polarised across c, the ε₂ of the transitions between bands is already over 1 at 0.3 eV, the lowest energy that is looked at, so no onset is given. A clear window, in which it stays under 1 just above the plasmon, is looked for only where the plasmon lies under 5 eV.", "At 633 nm, by axis, ε is −9.6 + 7.2i across c and 2.1 + 6.5i along c. Depending on the polarisation, it reflects 71% across c and 30% along c, a contrast of 41 points.", "Between 0.5 and 5 eV, a small sphere of it in water absorbs with its most prominent peak at 4.80 eV, where its cross-section for each volume is 97 μm² per μm³ and ε is −1.7 + 3.5i for the polarisation that absorbs most. The sphere's plasmon needs ε₁ near −3.5 and a small ε₂.", "From 1.34 eV to 3.61 eV, ε₁ is negative for one polarisation and positive for another, and that is the widest of several such stretches. But to count as hyperbolic it has to be larger in size than ε₂ in both, and no such range is 0.05 eV wide. Within that stretch it comes nearest at 2.41 eV, where ε is −3.5 + 5.0i across c and 3.6 + 5.4i along c."]}, "run_times": {"this_property": ["r²SCAN single point with independent-particle optics (4 atoms, 675 k-points, 72 bands, k·p interpolation between the k-points): 51 s on 4 vCPUs (AMD EPYC)."]}}